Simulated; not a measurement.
{"film": "amorphous In–Ga oxide (In:Ga = 2:1)", "defect": "an oxygen vacancy", "series": "Oxygen vacancies in amorphous In–Ga oxide (In:Ga = 2:1), from site to site", "method": "Plane-wave PAW DFT in our DFT code, at the one k-point (¼, ¼, ¼) and at the film's own fixed lattice. r²SCAN found the structures, with the middle of a smooth cutoff at 330 eV in the searches and then at 540 eV. HSE06, DD-PBE0 and HISS are single points at those structures, at 510 eV. DD-PBE0 has 1/ε∞ = 0.259 of exact exchange, by the film's calculated ε∞, and HISS is a double range-separated hybrid. An even number of electrons was relaxed without spin, and then tested for a lower magnetic state in r²SCAN, but in the hybrids only at saddles with a narrow gap. \"HSE06, relaxed\" is no single point, but has each structure converged again in HSE06. At each charge DFT relaxed starting structures about the site, and for a full shell that stayed there a learned potential proposed more. The lowest form at the site was taken, which needn't be the lowest in the cell. Where hops were searched, it then settled, step by step, into any lower minimum that it reaches with its electrons kept, either over less than 0.2 eV or, if that minimum is no hop away, by a way no higher than its lowest hop. Values are for the settled form unless they say otherwise. A vacancy lies at that O site of the perfect film which is left over when all O are matched to those by the least movement, so it can move while trapped electrons stay on some of the same metals. An ionised one often settles at another site, and its main level then includes that move. Annealing, which wasn't done, would let an ionised one find lower sites and the glass close up further about it, and so raise its levels. A formation energy has the Fermi level at the conduction edge, counts O from ½O₂ and H from ½H₂ at rest, and has Kumagai and Oba's correction for a charge's images. A level (q/q′) is the Fermi level at which those charges tie. Levels are counted from the same method's conduction edge in the perfect cell, with its atoms at rest, so a negative one is in the gap and a positive one in the band. That edge is at Γ, from a 2×2×2 mesh. Electrons that spread over more than a quarter of the atoms are the band's, and give no value. Atoms' shares and charges, lengths and harmonic wavenumbers are r²SCAN's. A free energy adds the ideal gas and three modes for each atom that comes or goes, and no other change in the film's vibrations or edges. To see whether the glass itself had relaxed, each full shell's form was undone, with any missing O put back in the best of up to 25 holes. A form one hop away wasn't, and may include such a gain. It's the end of one of the lowest few hops, and others may end lower. In, Ga and Zn count as bonded to O within 2.65, 2.35 and 2.5 Å, and to H within 2.45, 2.2 and 2.25. A bond to O is broken or made if it passes that by 0.15 Å on both sides. Coordinates are in Å from the O, the vacant site, the H or the middle of two H.", "film's_making": "The film is modelled by 8 cubic, periodic and stoichiometric cells of 180 atoms, with no surface and no hydrogen of their own. A learned potential cooled each from a melt, at 10 K/ps from 1,900 to 700 K, at no pressure. r²SCAN relaxed the cells to zero pressure, though a cube keeps a shear stress of about 1 GPa, and aged them: it put a vacancy (neutral, and +2) or a proton at each O, or a hydride beside each metal atom, relaxed, undid that and relaxed again, and kept any form that was over 0.04 eV lower with no O–O or metal–metal bond. A wider search can still find lower ones. A sputtered or ALD film isn't made so, and its structure may differ.", "known_errors": "At 34 sites r²SCAN's search was repeated with twice the effort and another seed. Of their 60 forms, 49 kept their energy within 0.05 eV. Seven came out lower, by up to 0.4 eV (about 30% of r²SCAN's gap), and four higher, by up to 0.75. Forms in five compositions were relaxed again in cells eight times as large, in r²SCAN at the lower cutoff and with no new search. Some bare vacancies then gave their electrons to the band, and fell by 0.4 to 1.5 eV (30% of r²SCAN's gap or more), so the small cell can hold forms that a film wouldn't. They were all three neutral ones whose filled level lay within 0.3 eV of the conduction edge, three of 13 from there to 0.7, and seven of nine at +1 within 0.6, but none of 13 deeper forms. With electrons kept at the defect, 39 levels moved by 0.05 eV (root mean square; 4% of that gap), and 81 formation energies by 0.06, but 20 others, in which more than five atoms move over 0.5 Å, by 0.18 (15%). At the same structures, 16 r²SCAN levels differed in VASP by 0.04 eV, and 40 formation energies by 0.07 (root mean squares; 3 and 5% of the gap). From each method's conduction edge, 29 levels lay on average 0.57 eV higher in r²SCAN than in the RPA with G₀W₀'s edge, and 0.40 higher in HSE06 (19 and 14% of G₀W₀'s gap). DD-PBE0's and HISS's differed from the RPA's by 2 and 5% of it (root mean squares), though their gaps are 17% wider. Where the ionised vacancy barely stays at its site, how far it settles depends on the search. ", "lab_check": "We found no measured thermodynamic level or formation energy of this defect in an amorphous film, so those and their trends with composition are unchecked. In crystalline ZnO, each method makes the vacancy deep, with no stable +1 charge, as is observed. Its filled level's depth there was 32% (1.0 eV) less than its absorption peak's energy in HSE06, which misses our bar of 0.8 eV, and 9 to 11% less in DD-PBE0 and HISS. With no bar set, 53 neutral vacancies' filled levels in amorphous InGaZnO₄ were compared with the mean optical depths of states in two sorts of transistor, which were put down to vacancies only by comparison with DFT. On average HSE06's were 17 and 31% too shallow, DD-PBE0's 36 and 13% too deep, and HISS's within 15%. HSE06's gap of amorphous InGaZnO₄ is 21% under measured ones, and DD-PBE0's and HISS's are 8 to 9% over.", "cell": {"atoms": "In48 Ga24 O108", "side_Å": 13.25, "film's_density_g/cm³": 6.44}, "site": "cell 1, site 177 (In3Ga), an O that was chosen at random, apart from its cell's others", "that_O_in_the_perfect_film": {"its_metals_(and_how_many_O_each_has)": "Ga at 1.94 Å (5 O), In at 2.07 Å (5 O), In at 2.18 Å (7 O), In at 2.51 Å (6 O)", "Bader_charge_e": -1.3, "electron's_potential_energy_over_the_mean_at_O_eV": 0.11, "atoms_within_3.5_Å_xyz": "O 0.00 0.00 0.00; Ga 0.67 -1.80 0.26; In -0.87 1.32 1.33; In -1.61 -0.20 -1.46; In 2.20 1.07 0.55; O 2.04 -0.86 1.29; O -1.05 -2.33 -0.51; O -1.90 1.81 -0.84; O 1.15 2.62 -0.68; O 1.78 -2.07 -1.23; O -0.12 -0.18 -2.99; O 0.99 1.81 2.23; Ga -0.57 3.01 -1.21; O -2.27 0.40 2.48; Ga 1.11 -1.52 -2.85; O -0.12 -1.74 3.01"}, "cell's_gap_eV": {"r²SCAN": 1.44, "HSE06": 2.44, "DD-PBE0": 3.22, "HISS": 3.4, "HSE06, relaxed": 2.55}, "calculated_static_permittivity_in_the_correction": 14.8, "charges": [{"charge": "+2", "starting_structures": "28, of which 1 went to another place or bonding", "film's_change": {"furthest_move": "In by 1.39 Å", "move_over_0.5_Å": "2 In and 1 O", "bonds_broken": "2 In–O", "bonds_made": "3 In–O"}, "atoms_within_3.5_Å_xyz": "O 1.32 -0.53 1.21; Ga 0.66 -1.95 0.21; O -1.01 -1.89 -0.53; In -1.78 -0.13 -1.58; In 2.25 1.23 0.63; O 1.14 2.49 -0.70; O -0.07 -0.12 -2.83; O -2.01 1.86 -1.09; O 1.85 -2.09 -1.19; Ga -0.60 2.96 -0.97; O -2.25 0.28 2.25; O 1.10 1.93 2.42; In -0.92 1.73 2.67; Ga 1.09 -1.52 -2.79; O -0.98 3.20 0.98", "formation_energy_eV": {"r²SCAN": 1.99, "HSE06": 2.06, "DD-PBE0": 2.75, "HISS": 3.01, "HSE06, relaxed": 2.15}, "of_which_the_images'_correction_in_r²SCAN_eV": 0.33}, {"charge": "+1", "starting_structures": "3, of which 2 gave electrons to the conduction band", "trapped_electrons": {"of_the_highest_filled_level": "In with 4 O has 26% (and gains 0.41 e), In with 5 O has 12% (and gains 0.23 e)", "closest_of_those_metals": "In–In at 3.13 Å, against 3.27 in the perfect film"}, "film's_change": {"furthest_move": "O by 0.95 Å", "move_over_0.5_Å": "4 O", "bonds_broken": "2 In–O", "bonds_made": "1 In–O and 1 Ga–O"}, "trapped_electrons'_Kohn–Sham_level_eV": {"r²SCAN": -0.77, "HSE06": -1.32, "DD-PBE0": -2.05, "HISS": -1.95, "HSE06, relaxed": -1.3}, "formation_energy_eV": {"r²SCAN": 3.15, "HSE06": 3.09, "DD-PBE0": 3.46, "HISS": 3.8, "HSE06, relaxed": 3.15}, "of_which_the_images'_correction_in_r²SCAN_eV": 0.15}, {"charge": "0", "starting_structures": "34, of which 9 gave electrons to the conduction band", "trapped_electrons": {"of_the_highest_filled_level": "In with 3 O has 23% (and gains 0.67 e), In with 5 O has 15% (and gains 0.43 e)", "closest_of_those_metals": "In–In at 2.79 Å, against 3.27 in the perfect film"}, "film's_change": {"furthest_move": "O by 1.04 Å", "move_over_0.5_Å": "3 O", "bonds_broken": "2 In–O", "bonds_made": "1 In–O and 1 Ga–O"}, "atoms_within_3.5_Å_xyz": "In -0.72 1.00 1.19; O 1.45 -0.61 1.18; In -1.55 -0.09 -1.23; Ga 0.73 -2.05 0.23; O -0.98 -2.19 -0.45; In 2.30 1.28 0.62; O 1.11 2.47 -0.80; O -0.11 -0.12 -2.83; O 0.93 1.85 2.21; O 1.84 -2.15 -1.23; Ga -0.60 3.01 -1.25; Ga 1.10 -1.50 -2.81; O -2.19 0.39 2.53; O -1.12 3.13 0.71; O -2.11 1.99 -1.82", "trapped_electrons'_Kohn–Sham_level_eV": {"r²SCAN": -0.69, "HSE06": -1.25, "DD-PBE0": -1.97, "HISS": -1.79, "HSE06, relaxed": -1.34}, "formation_energy_eV": {"r²SCAN": 2.78, "HSE06": 2.46, "DD-PBE0": 2.49, "HISS": 2.79, "HSE06, relaxed": 2.49}}], "level_(+2/0)_from_the_conduction_edge_eV": {"r²SCAN": 0.4, "HSE06": 0.2, "DD-PBE0": -0.13, "HISS": -0.11, "HSE06, relaxed": 0.17}, "stable_charge_at_the_conduction_edge,_before_any_hop": {"r²SCAN": "+2", "HSE06": "+2", "DD-PBE0": "0", "HISS": "0", "HSE06, relaxed": "+2"}, "those_methods_agree_on_it": false, "levels_with_every_charge_at_the_chosen_site_eV": {"(+2/+1)": {"r²SCAN": 1.16, "HSE06": 1.04, "DD-PBE0": 0.71, "HISS": 0.8, "HSE06, relaxed": 1.0}, "(+1/0)": {"r²SCAN": -0.37, "HSE06": -0.63, "DD-PBE0": -0.97, "HISS": -1.01, "HSE06, relaxed": -0.66}}, "correlation_energy_U_there,_the_second_electron's_level_less_the_first's_eV": {"r²SCAN": -1.52, "HSE06": -1.66, "DD-PBE0": -1.68, "HISS": -1.81, "HSE06, relaxed": -1.66}, "notes": ["At charge 0, the film doesn't go back once the defect is undone, but in r²SCAN stays 0.15 eV over where it began."], "note_on_the_runs": "A run of rough relaxations has up to four, with the time of all and the steps of the longest.", "run_times": ["rough r²SCAN relaxations of a search, in our DFT code, 32 runs (179 to 180 atoms): 83 to 1,408 s each on 8 vCPUs (AMD EPYC, Intel Xeon).", "relaxations with a learned potential, and not DFT, 2 runs (179 atoms): 6 s each on one shared H100.", "r²SCAN relaxation and single point, in our DFT code, 4 runs (179 to 180 atoms): 186 to 1,036 s each on 8 vCPUs (AMD EPYC).", "single points in HSE06, DD-PBE0, HISS, with the search for lower states, in our DFT code, 4 runs (179 to 180 atoms): 37 to 195 s each on one H200.", "HSE06 relaxation and single point, in our DFT code, 4 runs (179 to 180 atoms): 21 to 75 s each on one H200.", "rough r²SCAN relaxations of a search, in our DFT code (179 atoms): 1,215 s on 4 vCPUs (Intel Xeon).", "the molecule O₂ in each method, in our DFT code (2 atoms): 82 s on one H200.", "r²SCAN force constants by finite differences, in our DFT code (180 atoms): 294 s on 8 vCPUs (AMD EPYC).", "rough r²SCAN relaxations of a search, in our DFT code (180 atoms): 18 s on one H200.", "r²SCAN relaxation and single point, in our DFT code (180 atoms): 16 s on one H200.", "single points in r²SCAN, HSE06, DD-PBE0, HISS, with the search for lower states, in our DFT code (180 atoms): 141 s on one H200.", "single points in HSE06, with the search for lower states, in our DFT code (180 atoms): 38 s on one H200."]}